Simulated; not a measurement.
{"formula": "Bi2ZnB2O7", "space_group": "Pba2", "property": "the elastic constants, and the bulk, shear and Young's moduli", "method": {"name": "small strains, starting from the crystal as relaxed in r²SCAN+D3", "program": "our DFT code", "run_in": "r²SCAN+D3", "as_run": ["Our DFT code strained the relaxed crystal, in r²SCAN+D3."], "in_general": "The cell is strained slightly along each independent direction, its atoms are relaxed, and the elastic constants are read from the stresses, in the ground state's own method and magnetic order. The moduli are Hill's means for a dense polycrystal at 0 K. They say how a perfect crystal gives at first, and nothing of when it yields or breaks. Our DFT code, VASP or ABINIT gives the forces and stresses, and our own scripts fit the constants to them. Outside our DFT code they also relax the atoms, and they correct VASP's stress for its cutoff."}, "notes": ["Our DFT code strained the relaxed crystal, in r²SCAN+D3."], "values": {"bulk_modulus_in_GPa": 109, "shear_modulus_in_GPa": 50, "Young's_modulus_in_GPa": 130}, "structure": {"cell": {"a": 10.789, "b": 10.947, "c": 4.892}, "sites": [["Bi", "4c", 0.0143, 0.1864, 0], ["Bi", "4c", 0.1796, 0.531, -0.0025], ["Zn", "4c", 0.2406, 0.2587, 0.5094], ["B", "4c", 0.0151, 0.6274, 0.4549], ["B", "4c", 0.1161, 0.9798, 0.4966], ["O", "2a", 0, 0, 0.6217], ["O", "2b", 0, 0.5, 0.3643], ["O", "4c", 0.0212, 0.641, 0.7512], ["O", "4c", 0.0861, 0.2975, 0.331], ["O", "4c", 0.1307, 0.6724, 0.3127], ["O", "4c", 0.1345, 0.022, 0.2403], ["O", "4c", 0.1985, 0.9153, 0.6455], ["O", "4c", 0.1997, 0.174, 0.8426]], "relaxed_in": "r²SCAN+D3", "starting_structure": "a measured one from the Crystallography Open Database"}, "notes_on_the_results": {"notes": ["Elastic constants in GPa (atoms relaxed under strains of about 1%, x along a and y in the plane of a and b): C₁₁ = 180, C₁₂ = 72.1, C₁₃ = 77.9, C₂₂ = 139, C₂₃ = 94.9, C₃₃ = 186, C₄₄ = 60.9, C₅₅ = 59.3, C₆₆ = 48.9.", "A polycrystal, by Hill's mean: bulk modulus 109 GPa, shear modulus 49.8 GPa, Young's modulus 130 GPa, Poisson's ratio 0.30."]}, "run_times": {"this_calculation": ["Our DFT code, r²SCAN+D3 relaxation in a fixed cell for the elastic constants, 7 runs (48 atoms, 32 k-points): from 47 s (3 steps) to 7.8 min (13 steps) on 16 vCPUs, summing to 36 min."]}}